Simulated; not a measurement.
{"material": "amorphous SiO₂/largely crystalline HfO₂ with an oxide layer of B, at 3.6×10¹⁴ cations/cm²", "family": "thinner and thicker dipole layers between amorphous silica and largely crystalline hafnia", "design": {"dopant": "B", "codopant": null, "share": 50, "cations": 4}, "added_cations_1e14_per_cm2": {"B": 3.63}, "method": "Learned potentials made this structure. NEP89 quenched the two films, and PET-MAD relaxed them, and then, with every mass set to 25 u, melted the middle of the stack at 5000 K, held it at 3200 K for 4.5 ps, cooled it to 1400 K in 9 ps and then to 100 K, and relaxed it. r²SCAN at 500 eV (PAW, Γ point, dipole correction) then relaxed it for up to 12 steps, towards 0.12 eV/Å. Atoms tagged 0 stayed where the potentials put them, and those tagged 2 moved as one body. The undoped stacks' and crystalline oxides' values were calculated beforehand in the DFT code, with the same PAW files. A threshold shift is the vacuum step of a blank, which is the same stack with a layer of HfO₂, less this stack's. The blank's layer has as many cations as this one. What HSE06 adds to the blank is taken from a blank with eight. No cell was tested for whether bonds still join the silica to the hafnia.", "check_against_measurements": "At this dose the method failed its check. With La, Al and Y, mean shifts from the blank were 0.165 V off, where predicting no shift gives 0.166, though the three came out in the measured order. From the stack with no layer, which wasn't the check's zero, they were 0.05 V off. The measured values were interpolated or scaled from other doses, and the other elements and quantities are unchecked at this one. No measured shift was compared for B.", "limits": "There is no silicon channel, gate metal or fixed charge, and the layer was put at the interface by hand. The potentials have no explicit long-range electrostatics. PET-MAD's energies favour large dipoles more than r²SCAN's do, so it probably exaggerates differences between layers. The slab's free faces can set its gap. The melt's height is fixed by an assumed volume for each oxide, which the added thickness mostly repeats.", "note": "This is one small glass. Its step scatters from glass to glass by 0.6 to 1.2 V, depending on the layer, so only the mean of many is a prediction. A state's shares are as the DFT code divides it among the atoms, and another division would give other shares.", "zero_of_the_shifts": "The blank only adds HfO₂ to HfO₂, which should shift nothing, yet its vacuum step lies 0.21 ± 0.05 V from that of the stack with no layer, for an unknown cause. So the zero of these shifts is unsure by about that much, and those from the blank were mostly more negative than the measured ones. This layer's mean shift is negative from the blank and positive from the stack with no layer, so the calculation doesn't show which way it moves a threshold.", "threshold_shift_of_all_cells_V": {"mean": -0.098, "standard_error": 0.08, "cells": 127, "mean_from_the_stack_with_no_layer": 0.111}, "r2SCAN": {"vacuum_step_hafnia_less_silica_eV": -1.692, "slab_gap_eV": 4.428, "highest_filled_state_shares": {"Si": 0.0, "O": 0.95, "Hf": 0.05, "B": 0.0}, "lowest_empty_state_shares": {"Si": 0.0, "O": 0.39, "Hf": 0.6, "B": 0.0}, "threshold_shift_V": 0.147, "largest_force_left_eV_per_angstrom": 0.055, "dopants": {"B": {"effective_coordination_number": 3.07, "oxygen_bond_angstrom": 1.391, "share_of_its_oxygens_on_Si": 0.45, "share_of_its_oxygens_on_Hf": 0.45}}, "Si_O_Si_bridges": 42, "oxygens_on_one_Si": 12, "O_O_bonds": 0}, "structure_from_the_learned_potentials": {"cell_angstrom": [10.5, 10.5, 28.0], "elements": "Si O Si Si Si O O O O Si O O Si O O O O O Si O O Si O O Si Si O Si O Si O O O O Si O O Si O Si O O O Si Si O Si Si Si O Si O O O Si O O O O O O O O Si O O O O O Si O O O Hf Hf Hf Hf Hf Hf O Hf O Hf O O O O O Hf Hf O O O O Hf O O O Hf O O O O O Hf O O O O Hf Hf Hf Hf O O O O O O O O Hf O Hf O O O Hf O O O O Hf O O O O Hf O Hf O O Hf O O O O B O O B B O B", "tags": "1111011000111011111000110010011000100100011110010011110001100100001101111212212111112121222112222111121212112122121122111121122111221122222212221111111111", "positions_angstrom": [[7.069, 0.052, 15.614], [9.566, 10.127, 11.863], [5.572, 7.436, 13.425], [2.451, 7.551, 9.718], [8.864, 7.868, 6.569], [10.139, 2.214, 12.049], [8.669, 8.497, 10.374], [5.533, 2.681, 6.907], [7.373, 4.471, 6.267], [2.384, 2.802, 9.122], [3.378, 10.35, 14.279], [9.207, 4.033, 10.488], [5.389, 4.836, 12.07], [10.433, 10.126, 8.798], [5.216, 10.355, 10.694], [8.79, 1.284, 9.974], [10.435, 5.534, 16.42], [3.244, 1.658, 9.894], [7.618, 7.582, 9.546], [9.747, 3.645, 5.618], [7.304, 3.575, 8.711], [9.928, 2.061, 5.998], [4.109, 4.441, 12.968], [6.656, 8.158, 14.375], [4.35, 5.27, 9.027], [6.373, 3.944, 7.417], [3.321, 8.812, 10.262], [0.784, 9.171, 7.785], [3.167, 4.187, 8.907], [1.087, 6.25, 12.395], [6.133, 6.127, 12.692], [6.188, 0.344, 5.888], [8.029, 0.079, 7.733], [1.421, 7.861, 8.471], [0.054, 3.524, 11.18], [2.064, 2.247, 7.659], [4.922, 0.519, 8.24], [6.2, 2.132, 11.953], [10.311, 8.581, 6.648], [8.949, 4.845, 6.399], [3.718, 6.763, 9.106], [1.697, 6.839, 10.987], [7.522, 1.206, 16.713], [8.441, 4.626, 9.237], [4.743, 1.064, 9.76], [1.906, 10.106, 7.102], [2.13, 1.106, 6.526], [9.035, 1.122, 11.568], [5.07, 1.144, 6.74], [5.334, 5.141, 7.758], [4.33, 1.147, 14.334], [4.98, 8.382, 12.249], [5.71, 2.189, 10.398], [7.752, 5.988, 9.781], [7.746, 10.481, 6.128], [3.649, 1.097, 5.942], [9.071, 6.394, 5.894], [5.038, 5.05, 10.493], [6.491, 3.673, 12.279], [9.815, 1.931, 7.627], [0.899, 1.515, 5.527], [5.03, 1.54, 12.941], [9.45, 4.824, 7.956], [9.256, 0.728, 8.566], [8.181, 7.773, 8.054], [7.981, 8.925, 5.688], [0.547, 3.289, 18.002], [7.574, 1.341, 12.215], [8.751, 1.072, 5.41], [4.908, 8.792, 10.708], [6.074, 8.037, 9.834], [1.097, 3.101, 10.031], [3.593, 5.487, 16.329], [7.086, 9.16, 22.16], [2.949, 8.494, 14.954], [8.836, 6.576, 21.061], [5.334, 1.325, 21.059], [3.634, 5.244, 18.264], [5.334, 6.574, 21.063], [4.293, 7.159, 14.358], [7.062, 5.236, 18.371], [3.442, 3.242, 17.921], [9.186, 2.358, 17.32], [7.169, 6.377, 16.772], [1.833, 10.455, 22.53], [3.501, 0.74, 17.15], [0.089, 5.168, 20.582], [1.841, 5.973, 18.827], [0.085, 9.163, 22.161], [1.834, 6.575, 21.066], [0.082, 10.417, 20.577], [3.442, 8.543, 16.765], [0.189, 0.91, 16.868], [3.583, 10.412, 20.575], [0.085, 3.911, 22.163], [7.086, 2.438, 20.771], [1.832, 2.761, 22.587], [5.29, 6.159, 18.944], [7.049, 10.224, 18.531], [9.092, 8.044, 14.806], [8.931, 9.075, 18.241], [8.836, 8.012, 22.588], [8.033, 8.475, 12.586], [5.334, 10.453, 22.532], [5.063, 2.187, 17.149], [0.086, 7.693, 20.771], [0.598, 4.725, 12.11], [0.941, 8.359, 14.873], [8.833, 10.454, 22.536], [3.488, 9.668, 18.423], [8.836, 1.325, 21.061], [3.585, 9.161, 22.159], [8.498, 7.696, 16.791], [1.835, 8.015, 22.59], [5.411, 9.177, 18.77], [5.592, 0.755, 15.382], [7.087, 10.411, 20.575], [3.584, 7.687, 20.774], [1.615, 8.918, 18.634], [7.067, 9.261, 16.619], [2.041, 6.128, 13.687], [3.061, 4.711, 14.637], [0.084, 2.445, 20.768], [1.914, 2.069, 17.134], [8.655, 3.938, 18.411], [7.086, 7.688, 20.772], [8.832, 5.203, 22.533], [10.49, 5.166, 18.446], [8.866, 1.076, 18.967], [5.97, 3.884, 17.425], [5.335, 2.761, 22.585], [3.581, 5.16, 20.579], [0.157, 10.174, 18.553], [1.38, 3.778, 15.474], [7.082, 5.162, 20.577], [3.584, 2.438, 20.772], [5.333, 5.202, 22.535], [3.583, 3.91, 22.163], [8.836, 2.762, 22.588], [1.832, 1.327, 21.057], [5.667, 1.296, 18.803], [5.335, 8.012, 22.586], [7.085, 3.909, 22.161], [1.835, 5.204, 22.542], [10.423, 7.253, 12.97], [8.903, 6.481, 18.744], [1.745, 1.076, 18.944], [7.857, 8.766, 13.931], [9.539, 3.44, 15.669], [3.759, 2.475, 15.167], [0.096, 4.285, 15.792], [10.375, 7.883, 14.205], [7.937, 10.169, 14.344], [8.78, 9.02, 11.624]]}, "structure_after_r2SCAN": {"cell_angstrom": [10.5, 10.5, 28.0], "elements": "Si O Si Si Si O O O O Si O O Si O O O O O Si O O Si O O Si Si O Si O Si O O O O Si O O Si O Si O O O Si Si O Si Si Si O Si O O O Si O O O O O O O O Si O O O O O Si O O O Hf Hf Hf Hf Hf Hf O Hf O Hf O O O O O Hf Hf O O O O Hf O O O Hf O O O O O Hf O O O O Hf Hf Hf Hf O O O O O O O O Hf O Hf O O O Hf O O O O Hf O O O O Hf O Hf O O Hf O O O O B O O B B O B", "tags": "1111011000111011111000110010011000100100011110010011110001100100001101111212212111112121222112222111121212112122121122111121122111221122222212221111111111", "positions_angstrom": [[7.207, 0.023, 15.56], [9.619, 10.114, 11.833], [5.656, 7.413, 13.398], [2.456, 7.549, 9.71], [8.864, 7.868, 6.569], [10.153, 2.208, 12.053], [8.688, 8.502, 10.342], [5.533, 2.681, 6.907], [7.373, 4.471, 6.267], [2.384, 2.802, 9.122], [3.491, 10.332, 14.26], [9.222, 4.046, 10.489], [5.486, 4.825, 12.025], [10.433, 10.126, 8.798], [5.206, 10.354, 10.698], [8.808, 1.294, 9.975], [10.575, 5.536, 16.368], [3.26, 1.674, 9.904], [7.623, 7.58, 9.54], [9.747, 3.645, 5.618], [7.304, 3.575, 8.711], [9.928, 2.061, 5.998], [4.225, 4.409, 12.94], [6.735, 8.145, 14.34], [4.35, 5.27, 9.027], [6.373, 3.944, 7.417], [3.324, 8.794, 10.29], [0.784, 9.171, 7.785], [3.167, 4.187, 8.907], [1.143, 6.215, 12.372], [6.224, 6.12, 12.641], [6.188, 0.344, 5.888], [8.029, 0.079, 7.733], [1.421, 7.861, 8.471], [0.06, 3.515, 11.176], [2.064, 2.247, 7.659], [4.922, 0.519, 8.24], [6.258, 2.121, 11.917], [10.311, 8.581, 6.648], [8.949, 4.845, 6.399], [3.718, 6.763, 9.106], [1.714, 6.798, 10.955], [7.682, 1.188, 16.64], [8.443, 4.625, 9.237], [4.749, 1.062, 9.758], [1.906, 10.106, 7.102], [2.13, 1.106, 6.526], [9.07, 1.105, 11.562], [5.07, 1.144, 6.74], [5.334, 5.141, 7.758], [4.44, 1.129, 14.318], [5.024, 8.373, 12.252], [5.746, 2.173, 10.371], [7.754, 5.987, 9.781], [7.746, 10.481, 6.128], [3.649, 1.097, 5.942], [9.071, 6.394, 5.894], [5.075, 5.049, 10.47], [6.594, 3.663, 12.213], [9.815, 1.931, 7.627], [0.899, 1.515, 5.527], [5.091, 1.555, 12.916], [9.45, 4.824, 7.956], [9.256, 0.728, 8.566], [8.181, 7.773, 8.054], [7.981, 8.925, 5.688], [0.71, 3.276, 17.931], [7.603, 1.293, 12.203], [8.751, 1.072, 5.41], [4.919, 8.789, 10.711], [6.083, 8.042, 9.829], [1.092, 3.083, 10.024], [3.704, 5.474, 16.304], [7.267, 9.132, 22.1], [3.052, 8.472, 14.902], [9.017, 6.548, 21.001], [5.515, 1.296, 20.998], [3.797, 5.215, 18.228], [5.515, 6.545, 21.002], [4.383, 7.099, 14.332], [7.224, 5.214, 18.311], [3.616, 3.222, 17.882], [9.346, 2.34, 17.252], [7.316, 6.391, 16.74], [2.014, 10.426, 22.469], [3.663, 0.73, 17.095], [0.27, 5.139, 20.522], [2.009, 5.949, 18.781], [0.266, 9.134, 22.101], [2.015, 6.546, 21.005], [0.262, 10.388, 20.517], [3.571, 8.553, 16.694], [0.365, 0.915, 16.798], [3.764, 10.383, 20.514], [0.266, 3.882, 22.103], [7.267, 2.409, 20.711], [2.013, 2.732, 22.526], [5.462, 6.123, 18.894], [7.22, 10.197, 18.469], [9.191, 8.024, 14.775], [9.116, 9.06, 18.191], [9.017, 7.983, 22.528], [8.133, 8.415, 12.563], [5.515, 10.424, 22.471], [5.228, 2.173, 17.1], [0.267, 7.664, 20.71], [0.633, 4.698, 12.11], [1.038, 8.342, 14.858], [9.014, 10.425, 22.475], [3.652, 9.669, 18.361], [9.017, 1.296, 21.0], [3.766, 9.132, 22.099], [8.696, 7.648, 16.771], [2.016, 7.986, 22.529], [5.577, 9.166, 18.694], [5.73, 0.738, 15.335], [7.268, 10.382, 20.515], [3.765, 7.658, 20.713], [1.787, 8.915, 18.59], [7.25, 9.237, 16.568], [2.134, 6.095, 13.637], [3.192, 4.716, 14.602], [0.265, 2.416, 20.708], [2.087, 2.071, 17.045], [8.831, 3.924, 18.356], [7.267, 7.659, 20.712], [9.013, 5.174, 22.472], [10.658, 5.137, 18.395], [9.045, 1.065, 18.903], [6.152, 3.863, 17.357], [5.516, 2.732, 22.525], [3.762, 5.131, 20.519], [0.335, 10.175, 18.489], [1.516, 3.773, 15.426], [7.263, 5.133, 20.517], [3.765, 2.409, 20.711], [5.514, 5.174, 22.475], [3.764, 3.881, 22.102], [9.017, 2.733, 22.528], [2.013, 1.298, 20.997], [5.84, 1.279, 18.747], [5.516, 7.983, 22.525], [7.266, 3.88, 22.1], [2.016, 5.175, 22.482], [10.514, 7.243, 12.953], [9.074, 6.462, 18.698], [1.921, 1.074, 18.879], [7.953, 8.725, 13.902], [9.671, 3.441, 15.61], [3.875, 2.456, 15.16], [0.228, 4.284, 15.734], [10.472, 7.868, 14.182], [8.056, 10.134, 14.283], [8.837, 9.002, 11.594]]}, "run_times": ["melt and quench of 2 cells with the learned potential PET-MAD, 64 runs (154 atoms): 2,157 to 5,452 s each on 4 vCPUs (AMD EPYC, Intel Xeon).", "r²SCAN relaxation, 128 runs (154 atoms): 102 to 802 s each on 16 vCPUs (AMD EPYC, Intel Xeon).", "HSE06 single point, 4 runs (154 atoms): 323 to 417 s each on 16 vCPUs (AMD EPYC)."]}